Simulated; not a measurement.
{"formula": "Zr3TiO", "space_group": "Pm-3m", "property": "surface energy and work function", "of": {"face": "(1 1 1)", "terminations": ["Zr3Ti, with O at 1.29 Å beneath it as cut", "O, with Zr3Ti at 1.29 Å beneath it as cut"]}, "method": {"name": "r²SCAN on a slab", "program": "dft", "known_error": "In our r²SCAN tests, work functions were 0.2 eV too low on average and up to 0.7 (37 faces of 16 crystals), and five elements' mean surface energies within 21% of measurement; compounds' are untested."}, "notes": ["The surface stress is rough: in our test on one face of a metal, it went from 0.8 to 1.9 N/m with the mesh and the thickness.", "The cut breaks 17.3 Zr–Ti (3.17 Å), 17.3 Zr–Zr (3.17 Å) and 8.6 Zr–O (2.24 Å) bonds per nm², for the two new faces together.", "The slab's two sides differ, so its energy and stress are their means, and any pair of numbers is in the order of the terminations.", "The slab is bare and stoichiometric. A learned potential (PET-OMat) chose its cut and starting positions, from which r²SCAN relaxed it, with its middle held. A reconstruction may have been missed, and no other thickness was tried."], "structure": {"cell": {"a": 4.476}, "sites": [["Zr", "3c", 0, 0.5, 0.5], ["Ti", "1a", 0, 0, 0], ["O", "1b", 0.5, 0.5, 0.5]], "relaxed_in": "r²SCAN", "starting_structure": "a calculated one from the Alexandria database", "slab": {"atoms": 30, "thickness_A": 15.5, "surface_cell": {"a": 6.33, "b": 6.33, "gamma": 60.0}}}, "values": {"mean_surface_energy_J_per_m2": 1.87, "work_function_eV": [4.42, 4.1], "mean_tensile_surface_stress_averaged_over_directions_N_per_m": 1.1, "outer_atoms_move_out_from_slab_middle_A": [{"Zr": -0.04, "Ti": -0.19}, {"O": -0.31}]}, "ground_state": {"method": "r²SCAN", "program": "dft", "energy_above_hull_meV_per_atom": 77, "magnetic_order": "none"}, "notes_on_the_results": {"notes": ["Another cut of this face gives 1.88 J/m²."]}, "run_times": {"this_property": ["The learned potential PET-OMat, first guess at the structure, which DFT may not use (5 atoms): 10 s on 4 vCPUs (AMD EPYC).", "The learned potential PET-OMat, screening and relaxations of candidate slabs, 3 runs (at most 112 atoms): from 41 s (1 face) to 2.1 min (7 faces) on 16 vCPUs (AMD EPYC), summing to 3.8 min.", "r²SCAN relaxation in a fixed cell, 2 runs (cell with vacuum): 44 s (15 atoms, 81 k-points, 5 steps) and 48 s (30 atoms, 36 k-points, 6 steps) on 4 vCPUs.", "r²SCAN single point, 4 runs: from 14 s (5 atoms, 2,535 k-points) to 2.0 min (30 atoms, 81 k-points, cell with vacuum) on 4 vCPUs, summing to 3.3 min.", "r²SCAN relaxation in a fixed cell, 3 runs (cell with vacuum): from 65 s (25 atoms, 54 k-points, 5 steps) to 99 s (60 atoms, 24 k-points, 8 steps) on 16 vCPUs, summing to 4.2 min.", "r²SCAN single point, 2 runs (25 atoms, 117 k-points, cell with vacuum): 51 to 81 s each on 16 vCPUs (Intel Xeon).", "r²SCAN single point, 2 runs: 72 s (5 atoms, 2,457 k-points) and 81 s (10 atoms, 1,170 k-points) on 4 vCPUs.", "r²SCAN single point (60 atoms, 45 k-points, cell with vacuum): 5 s on one H100 GPU.", "Together these used 3.2 vCPU-hours and 5 s of an H100.", "These runs were for 5 cuts of its faces together."]}}